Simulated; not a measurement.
{"formula": "Sc3MgZn8", "space_group": "P3m1", "property": "electric field gradients and quadrupole couplings", "method": {"name": "r²SCAN", "program": "dft", "known_error": "In our tests on 74 crystals, 83 quadrupole couplings of various elements lay typically 10% from the measured ones, and within 25% four times in five, though small ones can be far off."}, "notes": ["The gradients are for atoms at rest. Vzz is the tensor's principal value of largest size. A coupling is the size of eQVzz/h, for the isotope's tabulated quadrupole moment Q (Stone, IAEA, INDC(NDS)-0833, 2021). A site's number counts its element's sites in the structure's order.", "At Mg, Zn1, Zn2, Zn3 and Zn4, a coarser mesh of k-points may change the gradient by up to a quarter, or by 0.04 × 10²¹ V/m² where it is small."], "structure": {"cell": {"a": 5.191, "c": 8.429}, "sites": [["Sc", "1a", 0, 0, 0], ["Sc", "1a", 0, 0, 0.377], ["Sc", "1b", "1/3", "2/3", 0.4971], ["Mg", "1b", "1/3", "2/3", 0.8739], ["Zn", "1c", "2/3", "1/3", 0.444], ["Zn", "1c", "2/3", "1/3", 0.9404], ["Zn", "3d", 0.4966, 0.5034, 0.1892], ["Zn", "3d", 0.8374, 0.1626, 0.6873]], "relaxed_in": "r²SCAN", "starting_structure": "a guess, made by putting other elements into another crystal's structure, and relaxing or resizing it with learned potentials"}, "values": {"sites": {"Sc1": {"Vzz_1e21_V_per_m2": -0.18, "asymmetry": 0.0, "Vzz_axis": "along c (towards a neighbouring Sc)", "isotope": "45Sc", "quadrupole_coupling_size_MHz": 0.947, "highest_NQR_line_MHz": 0.203}, "Sc2": {"Vzz_1e21_V_per_m2": -0.11, "asymmetry": 0.0, "Vzz_axis": "along c (towards a neighbouring Sc)", "isotope": "45Sc", "quadrupole_coupling_size_MHz": 0.59, "highest_NQR_line_MHz": 0.126}, "Sc3": {"Vzz_1e21_V_per_m2": 0.84, "asymmetry": 0.0, "Vzz_axis": "along c (towards a neighbouring Mg)", "isotope": "45Sc", "quadrupole_coupling_size_MHz": 4.45, "highest_NQR_line_MHz": 0.953}, "Mg": {"Vzz_1e21_V_per_m2": -0.23, "asymmetry": 0.0, "isotope": "25Mg", "quadrupole_coupling_size_MHz": 1.12, "highest_NQR_line_MHz": 0.336}, "Zn1": {"Vzz_1e21_V_per_m2": 2.28, "asymmetry": 0.0, "isotope": "67Zn", "quadrupole_coupling_size_MHz": 6.72, "highest_NQR_line_MHz": 2.02}, "Zn2": {"Vzz_1e21_V_per_m2": -1.12, "asymmetry": 0.0, "isotope": "67Zn", "quadrupole_coupling_size_MHz": 3.3, "highest_NQR_line_MHz": 0.99}, "Zn3": {"Vzz_1e21_V_per_m2": 2.78, "asymmetry": 0.63, "isotope": "67Zn", "quadrupole_coupling_size_MHz": 8.21, "highest_NQR_line_MHz": 2.31}, "Zn4": {"Vzz_1e21_V_per_m2": -1.61, "asymmetry": 0.01, "isotope": "67Zn", "quadrupole_coupling_size_MHz": 4.74, "highest_NQR_line_MHz": 1.42}}}, "ground_state": {"method": "r²SCAN", "program": "dft", "energy_above_hull_meV_per_atom": 4, "magnetic_order": "none"}, "notes_on_the_results": {"notes": ["At Sc1, a coarser mesh of k-points changes the gradient by 7%.", "At Sc2, a coarser mesh of k-points changes the gradient by 11%."]}, "run_times": {"this_property": ["r²SCAN single point with electric field gradients (12 atoms, 1,176 k-points): 23 s on 16 vCPUs (AMD EPYC).", "r²SCAN single point with electric field gradients (12 atoms, 450 k-points): 40 s on 4 vCPUs (AMD EPYC).", "Together these used 8.8 vCPU-minutes."]}}